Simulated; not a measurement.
{"formula": "Al4V2O9", "space_group": "P-3c1", "property": "phonon spectrum", "method": {"name": "harmonic phonons by finite displacements in r²SCAN+U", "program": "Our DFT code for the forces and phonopy 4.13 for the interpolation, with our own scripts for the force constants and sums", "known_error": "In our tests of r²SCAN, 11 of 136 crystals with a measured structure had an imaginary mode, and in 7 crystals whose lowest mode was at 20i to 73i cm⁻¹, VASP's lay within 9 cm⁻¹ of it."}, "notes": ["The force constants are from frozen waves at 6 distinct wavevectors, on a superlattice that is at least 9 Å across.", "Its magnetic state has less symmetry than its space group, as has any distortion that comes with it, which can split modes, and where it makes two kinds of one named point, the softer is listed.", "The LO–TO splitting is from Born charges and ε∞ found by perturbation theory in our DFT code with PBEsol+U, on the crystal as relaxed in PBEsol+U, with a U of 2.4 eV on V, so the longitudinal modes and the highest frequency are less sure than the rest.", "The zone's boundary is listed only where a wave doubles the cell.", "The dispersion's lines are in the reciprocal axes of the conventional cell, and run from Γ up to the wave that doubles the primitive cell. A point with * is interpolated, which is least sure for the lowest branches, and can make a real mode imaginary. At ζ = 0 the longitudinal modes have their shift for that direction. On a superlattice under 10 Å across, a low mode with * can be off by half or more, as one was in our test of HfVGe. The moments make some equivalent directions unlike. Each line is only one of those, and its indices don't say which.", "A negative frequency is an imaginary one.", "The remaining notes are on the crystal's structure and ground state.", "In our tests on oxides, the gap in r²SCAN with a U missed measured ones by 0.5 eV on average, and was about as often too wide as too narrow.", "r²SCAN+U can choose the wrong magnetic order, or give one to a crystal that really has none."], "caution": "Some of these results are doubtful; see the notes after them.", "structure": {"cell": {"a": 4.873, "c": 13.247}, "sites": [["Al", "4d", "1/3", "2/3", 0.018], ["Al", "4d", "1/3", "2/3", 0.3158], ["V", "4c", 0, 0, 0.1458], ["O", "6f", 0.3191, 0, 0.25], ["O", "12g", 0.027, 0.3766, 0.9185]], "relaxed_in": "r²SCAN+U (U = 1 eV on V)", "starting_structure": "a calculated one from the Alexandria database"}, "values": {"has_imaginary_modes": true, "most_imaginary_frequency_cm-1": -41, "most_imaginary_at": "M", "highest_frequency_cm-1": 816, "optical_frequencies_at_gamma_cm-1": [77, 88, 92, 102, 178, 189, 215, 218, 223, 237, 243, 277, 278, 280, 281, 291, 294, 310, 320, 320, 328, 329, 352, 352, 360, 367, 367, 367, 370, 370, 372, 395, 395, 401, 402, 408, 408, 419, 419, 428, 433, 433, 437, 437, 441, 441, 459, 459, 469, 470, 484, 484, 505, 508, 508, 524, 524, 531, 531, 534, 534, 548, 550, 554, 582, 582, 601, 602, 602, 606, 609, 610, 644, 648, 648, 650, 667, 680, 687, 687, 700, 700, 730, 763, 770, 788, 813], "frequencies_at_zone_boundary_cm-1": {"M": [-41, 150, 169, 174, 177, 188, 195, 211, 217, 223, 225, 232, 233, 252, 259, 272, 299, 304, 307, 314, 317, 324, 329, 332, 333, 338, 346, 349, 349, 364, 366, 369, 371, 373, 376, 386, 386, 394, 396, 409, 414, 417, 418, 420, 429, 430, 440, 443, 453, 465, 467, 471, 472, 485, 490, 494, 498, 499, 505, 514, 535, 536, 538, 538, 546, 558, 574, 578, 581, 584, 585, 598, 603, 621, 628, 632, 635, 649, 693, 697, 698, 700, 719, 730, 737, 758, 765, 774, 775, 797], "A": [49, 49, 53, 53, 122, 122, 132, 132, 143, 143, 250, 250, 257, 257, 265, 265, 295, 295, 298, 298, 299, 299, 332, 332, 332, 332, 340, 340, 380, 380, 382, 382, 383, 383, 397, 397, 397, 397, 413, 413, 413, 413, 433, 433, 434, 434, 447, 447, 462, 462, 470, 470, 471, 471, 495, 495, 518, 518, 518, 518, 532, 532, 532, 532, 551, 551, 588, 588, 588, 588, 603, 603, 632, 632, 632, 632, 647, 647, 673, 673, 694, 694, 695, 695, 743, 743, 781, 781, 814, 814], "L": [120, 120, 161, 161, 184, 184, 199, 199, 223, 223, 237, 237, 243, 243, 255, 255, 304, 304, 315, 315, 321, 321, 325, 325, 341, 341, 348, 348, 350, 350, 361, 361, 377, 377, 382, 382, 392, 392, 403, 403, 412, 412, 422, 422, 433, 433, 442, 442, 453, 453, 467, 467, 480, 480, 491, 491, 493, 493, 516, 516, 532, 532, 542, 542, 556, 556, 576, 576, 581, 581, 585, 585, 616, 616, 636, 636, 640, 640, 694, 694, 697, 697, 724, 724, 748, 748, 772, 772, 786, 786]}, "dispersion_cm-1": {"(ζ, 0, 0)": {"ζ = 0": [0, 0, 0, 80, 92, 102, 102, 181, 215, 218, 220, 223, 237, 243, 278, 278, 281, 282, 291, 294, 310, 319, 320, 328, 329, 351, 352, 360, 367, 367, 370, 370, 372, 376, 395, 395, 401, 408, 408, 415, 419, 419, 428, 433, 434, 437, 437, 441, 441, 459, 460, 469, 470, 484, 501, 505, 508, 508, 524, 524, 531, 531, 534, 548, 550, 554, 579, 582, 601, 602, 602, 606, 608, 609, 644, 646, 648, 650, 667, 680, 687, 687, 700, 700, 731, 763, 770, 788, 804, 813], "ζ = 1/4*": [73, 88, 117, 138, 150, 165, 182, 188, 198, 226, 233, 240, 241, 254, 263, 279, 284, 288, 303, 306, 312, 319, 324, 331, 337, 339, 346, 354, 357, 358, 363, 371, 378, 378, 382, 387, 389, 393, 399, 407, 408, 411, 417, 425, 431, 438, 439, 442, 454, 457, 461, 476, 480, 485, 491, 494, 501, 519, 527, 530, 534, 537, 537, 545, 555, 566, 567, 574, 578, 589, 597, 606, 612, 624, 628, 634, 636, 656, 672, 678, 691, 701, 717, 724, 729, 754, 764, 780, 791, 803], "ζ = 1/2": [75, 144, 166, 177, 181, 189, 194, 211, 216, 223, 225, 232, 233, 252, 258, 272, 300, 306, 307, 315, 315, 324, 329, 332, 333, 338, 346, 349, 349, 365, 366, 369, 371, 373, 377, 386, 386, 395, 396, 409, 415, 417, 418, 420, 429, 430, 440, 442, 453, 466, 467, 471, 472, 485, 491, 493, 498, 499, 506, 514, 535, 536, 538, 538, 546, 558, 574, 578, 581, 584, 585, 598, 604, 621, 628, 632, 635, 649, 693, 697, 698, 699, 719, 730, 737, 758, 765, 774, 775, 797]}, "(ζ, ζ, 0)": {"ζ = 0": [0, 0, 0, 85, 92, 101, 102, 186, 215, 216, 218, 223, 237, 243, 278, 278, 281, 281, 291, 294, 310, 319, 320, 328, 329, 351, 352, 360, 367, 367, 370, 370, 372, 376, 395, 395, 401, 408, 408, 415, 419, 419, 428, 433, 434, 437, 437, 441, 441, 459, 460, 469, 470, 484, 502, 505, 508, 508, 524, 524, 531, 531, 534, 548, 550, 554, 579, 582, 601, 602, 602, 606, 608, 610, 644, 646, 648, 650, 667, 680, 687, 687, 700, 700, 731, 763, 770, 788, 804, 813], "ζ = 1/3*": [91, 112, 149, 156, 188, 197, 214, 215, 226, 226, 236, 236, 250, 252, 267, 267, 287, 301, 303, 307, 309, 326, 328, 329, 333, 334, 335, 346, 357, 357, 366, 368, 384, 388, 388, 389, 390, 390, 409, 416, 416, 424, 432, 432, 445, 445, 451, 452, 458, 464, 465, 465, 474, 475, 484, 485, 495, 495, 496, 500, 505, 510, 542, 542, 543, 558, 568, 568, 578, 591, 593, 594, 610, 617, 625, 626, 636, 636, 692, 692, 705, 705, 720, 734, 763, 763, 769, 769, 769, 785], "ζ = 1/2": [75, 144, 166, 177, 181, 189, 194, 211, 216, 223, 225, 232, 233, 252, 258, 272, 300, 306, 307, 315, 315, 324, 329, 332, 333, 338, 346, 349, 349, 365, 366, 369, 371, 373, 377, 386, 386, 395, 396, 409, 415, 417, 418, 420, 429, 430, 440, 442, 453, 466, 467, 471, 472, 485, 491, 493, 498, 499, 506, 514, 535, 536, 538, 538, 546, 558, 574, 578, 581, 584, 585, 598, 604, 621, 628, 632, 635, 649, 693, 697, 698, 699, 719, 730, 737, 758, 765, 774, 775, 797]}, "(0, 0, ζ)": {"ζ = 0": [0, 0, 0, 77, 88, 92, 102, 178, 189, 215, 218, 223, 237, 247, 277, 278, 280, 281, 291, 294, 310, 319, 320, 328, 329, 351, 352, 367, 367, 367, 370, 370, 372, 395, 395, 400, 401, 402, 408, 408, 419, 419, 433, 433, 437, 437, 441, 441, 459, 459, 469, 470, 477, 484, 484, 505, 508, 508, 524, 524, 531, 531, 534, 534, 548, 550, 582, 582, 601, 602, 602, 606, 609, 610, 644, 648, 648, 650, 666, 680, 687, 687, 700, 700, 731, 751, 763, 788, 805, 813], "ζ = 1/4*": [27, 27, 63, 69, 71, 111, 113, 164, 168, 176, 236, 237, 248, 250, 275, 281, 285, 286, 290, 294, 314, 314, 315, 328, 329, 341, 341, 360, 373, 373, 374, 382, 382, 391, 392, 392, 400, 400, 410, 410, 417, 417, 433, 433, 437, 438, 441, 444, 463, 463, 463, 468, 479, 479, 486, 502, 512, 512, 522, 522, 531, 531, 533, 533, 549, 551, 584, 584, 595, 595, 601, 605, 619, 619, 643, 643, 645, 649, 668, 678, 690, 690, 698, 699, 735, 749, 771, 786, 808, 816], "ζ = 1/2": [49, 49, 53, 53, 122, 122, 132, 132, 143, 143, 250, 250, 257, 257, 265, 265, 295, 295, 298, 298, 299, 299, 332, 332, 332, 332, 340, 340, 380, 380, 382, 382, 383, 383, 397, 397, 397, 397, 413, 413, 413, 413, 433, 433, 434, 434, 447, 447, 462, 462, 470, 470, 471, 471, 495, 495, 518, 518, 518, 518, 532, 532, 532, 532, 551, 551, 588, 588, 588, 588, 603, 603, 632, 632, 632, 632, 647, 647, 673, 673, 694, 694, 695, 695, 743, 743, 781, 781, 814, 814]}}, "density_of_states": {"bin_width_cm-1": 50, "percent_of_modes": [0, 1, 3, 4, 6, 6, 11, 11, 10, 10, 9, 8, 7, 4, 4, 5, 0], "percent_imaginary": "<0.1"}, "mean_frequency_cm-1": null, "zero_point_energy_meV_per_atom": null, "vibrational_entropy_J_per_K_mol_atoms": null, "isochoric_heat_capacity_J_per_K_mol_atoms": null}, "ground_state": {"method": "r²SCAN+U", "program": "our DFT code", "energy_above_hull_meV_per_atom": 36, "magnetic_order": "antiferromagnetic"}, "notes_on_the_results": {"notes": ["There are imaginary modes at 1 of the 6 wavevectors that were calculated. The lowest calculated mode is 41i cm⁻¹ at M. It has 60% of its kinetic energy on O, 20% on Al and 20% on V. O moves furthest. So the crystal would distort at 0 K, unless zero-point motion prevents it. Heat can make such a structure stable, which harmonic phonons can't show.", "The optical frequencies at Γ are without the shift of the longitudinal modes, which takes none above the highest.", "The sums over the modes don't count as values, since they need every mode to be real. With every imaginary mode taken as a real one of the same size, the sums over the zone give a mean frequency of 446 cm⁻¹, a zero-point energy of 83.0 meV per atom, and at 298 K an entropy of 12.8 and a heat capacity of 17.0 J/(K·mol of atoms).", "The forces are those of its calculated antiferromagnetic order at 0 K."]}, "run_times": {"this_property": ["Our DFT code, r²SCAN+U single point, 206 runs (spin-polarised): from 59 s (60 atoms, 48 k-points) to 5.4 min (120 atoms, 24 k-points) on 16 vCPUs (AMD EPYC), summing to 8.6 h.", "Our DFT code, PBEsol+U single point, 3 runs (60 atoms, spin-polarised): from 15 s (24 k-points) to 36 s (72 k-points) on 16 vCPUs (AMD EPYC), summing to 69 s.", "Our DFT code, PBEsol+U search for the lowest filling of the orbitals (60 atoms, 6 k-points, spin-polarised, light settings): 2.7 min on 4 vCPUs (AMD EPYC).", "Our DFT code, PBEsol+U relaxation (60 atoms, 24 k-points, spin-polarised, 14 steps): 73 s on 16 vCPUs (AMD EPYC).", "Our DFT code, PBEsol+U single point with band energies, 2 runs (60 atoms, 72 k-points, spin-polarised): 37 s (bands at 21 k-points) and 83 s (bands at 72 k-points) on 16 vCPUs (AMD EPYC).", "Our DFT code, PBEsol+U DFPT permittivity and Born charges with their ground state (60 atoms, 48 k-points, 192-point k-mesh for the field's response in a reduced basis, spin-polarised): 22 min on 32 vCPUs (AMD EPYC).", "phonopy, phonon spectrum and thermal properties from given force constants (30 atoms): 64 s on 4 vCPUs (Intel Xeon).", "phonopy, phonon density of states from given force constants (30 atoms): 24 s on 4 vCPUs (Intel Xeon).", "phonopy, phonon dispersion from given force constants (30 atoms): 3 s on 4 vCPUs (Intel Xeon).", "Together these used 150 vCPU-hours."]}}